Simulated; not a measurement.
{"formula": "ScZrPd2", "space_group": "P4/mmm", "property": "magnetic moments under pressure", "method": {"name": "r²SCAN, from cells of slightly less and more volume with the shape and atoms relaxed, at 0 K", "program": "dft", "known_error": "In our tests of r²SCAN on three strongly magnetic metals, the net moment's fall with pressure was within 12% of the measured one in two of them, but three times too small in YFe₂, and in 29 crystals whose d ln m/d ln V was 1 or more, another meta-GGA found no magnetic order in half, and typically differed by a factor of two in the rest."}, "caution": "The crystal's structure or ground state is in some doubt; see the notes after the results.", "values": {"log_moment_slope_with_log_volume": 1.12, "hydrostatic_bulk_modulus_GPa": 130}, "structure": {"cell": {"a": 3.238, "c": 6.939}, "sites": [["Sc", "1a", 0, 0, 0], ["Zr", "1b", 0, 0, 0.5], ["Pd", "2h", 0.5, 0.5, 0.2363]], "relaxed_in": "r²SCAN", "starting_structure": "a calculated one from the Alexandria database"}, "ground_state": {"method": "r²SCAN", "program": "dft", "energy_above_hull_meV_per_atom": 57, "magnetic_order": "antiferromagnetic", "kind_of_order_is_decided_in_this_method": false}, "notes_on_the_results": {"notes": ["With 2% less and more volume (steps of 0.02 in ln V), and the shape and atoms relaxed, in the same magnetic order, the pressure changes by +2.70 and −2.50 GPa, which is a bulk modulus of 130 GPa. Each 1% of volume changes a by 0.41% and c by 0.19%.", "The integral of the spin density's size, which is 0.15 μB per atom, changes by −2.65% when squeezed and by +1.85% when stretched, so d ln m/d ln V is 1.12.", "The remaining notes are on the crystal's structure and ground state.", "The magnetic order is undecided, since the lowest states are too close to rank with confidence. DFT often gives a metal weak moments that the real one lacks, so this one's may not be real."]}, "run_times": {"this_property": ["r²SCAN relaxation in a fixed cell, 7 runs (8 atoms, 676 k-points, spin-polarised): from 22 s (1 step) to 54 s (3 steps) on 16 vCPUs (Intel Xeon), summing to 4.1 min."]}}